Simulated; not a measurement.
{"formula": "Sb4Se3S3", "space_group": "Pmc2_1", "property": "point defect", "of": {"defect": "S on Se's site", "site": ["Se", "2a", 0, 0.3815, 0.5285]}, "method": {"name": "HSE06 supercell at one k-point, with the atoms held where r²SCAN+rVV10 left them after a search in PBEsol, and corrected for its size", "program": "VASP 6.6.1, with our DFT code for the band gap and the permittivities, and pydefect 0.10.1 for the correction", "known_error": "This sort of defect wasn't checked systematically, but donors' levels deeper than 0.1 eV were 0.3 eV from measured ones on average, and anion vacancies' 0.5 eV."}, "notes": ["Charges from +2 to −2 were calculated, in a supercell of 60 atoms whose images lie 11.4 Å apart. There, at one mean-value k-point, away from Γ, VASP relaxed 21 defect structures with PBEsol, and then, with r²SCAN+rVV10, the best at each charge that the defect held. A relaxation stops, often at its first step in the second functional, once it is predicted to gain under 4 meV more in the first or 8 meV in the second, and that gain is counted. One that runs out of steps may have up to 50 meV left. The size correction (after Kumagai and Oba) uses a static permittivity of 12 to 130 by axis. Of three sites it is on the one that is lowest at a charge of 0, by 0.01 and 0.03 eV in PBEsol. Its other charges were started only there, and on another site its levels may differ.", "An electron that might trap itself beside it wasn't sought. Only the nearest neighbours are listed, so longer bonds may be left out.", "The remaining notes are on the crystal's structure and ground state.", "Without spin–orbit coupling, a narrow gap in r²SCAN+rVV10 of a compound of Sb, Te, Hg or Tl can be too wide as well as too narrow."], "caution": "Some of these results are doubtful; see the notes after them.", "structure": {"cell": {"a": 3.913, "b": 11.407, "c": 11.611}, "sites": [["Sb", "2a", 0, 0.0885, 0], ["Sb", "2a", 0, 0.2937, 0.3222], ["Sb", "2b", 0.5, 0.2098, 0.6225], ["Sb", "2b", 0.5, 0.4212, 0.9395], ["Se", "2a", 0, 0.049, 0.6869], ["Se", "2a", 0, 0.3815, 0.5285], ["Se", "2b", 0.5, 0.1233, 0.4152], ["S", "2a", 0, 0.3099, 0.8472], ["S", "2b", 0.5, 0.1968, 0.0932], ["S", "2b", 0.5, 0.4454, 0.2651]], "relaxed_in": "r²SCAN+rVV10", "starting_structure": "a calculated one from the Materials Project"}, "values": {"host_band_gap_eV": 1.49, "stable_charges": null, "transition_levels": [{"charges": "+2/0", "above_valence_band_eV": null, "below_conduction_band_eV": null}, {"charges": "0/-2", "above_valence_band_eV": null, "below_conduction_band_eV": null}]}, "ground_state": {"method": "r²SCAN+rVV10", "program": "our DFT code", "energy_above_hull_meV_per_atom": 7, "magnetic_order": "none"}, "notes_on_the_results": {"notes": ["VASP then ran HSE06 on three of the defect's structures and on the perfect cell, with the atoms held. Those are the states that were stable in r²SCAN or might become so, and the hybrid hasn't tested any other charge. The valence-band top is the perfect cell's highest level, moved by r²SCAN's step from its k-point to the true top, and the gap of 1.5 eV is HSE06's by our DFT code. These values leave out spin–orbit coupling, which narrows the ground state's gap by 0.05 eV.", "The study in r²SCAN has these doubts. At a charge of +2, but for the move of the valence-band top to HSE06's, holes are bound hardly more deeply than in the perfect crystal, if at all, and may lie on the host. So that charge isn't counted. Whether a charge more positive than 0 is stable isn't known, since that turns on an energy that this method can't give. The hybrid ran only on its structures, so a level beside a charge of +2 isn't settled here either.", "As the Fermi level rises through the gap, the defect's charge seems to go from +2 to 0, then −2. (+2/0) isn't settled, and came out 0.19 eV above the valence-band top and 1.30 eV below the conduction-band bottom. It takes more than one electron at once, and there the charge +1 lies at most 0.19 eV higher (which is what a free hole adds to the charge of 0), so the size of any negative U isn't known. (0/−2) isn't settled: at a charge of −1, its hole might trap itself in so polar a crystal, and no distortion that would trap it was calculated. Whatever that state's energy, the charges 0 and −2 cross 1.41 eV above the valence-band top and 0.08 eV below the conduction-band bottom. The charge of 0 may not be stable at all, since the state at a charge of −1 may lie lower.", "Counting from the valence-band top, the study from r²SCAN+rVV10's energies, in the same gap, has (+2/0) at 0.12 eV; (0/−2) unsettled at 1.32 eV. Not all of that study's levels are settled.", "At a charge of 0, it has 5 Sb at 2.46 to 3.18 Å, where Se had 5 Sb at 2.60 to 3.16 Å. At a charge of −2, it has 3 Sb at 2.46 to 2.92 Å, where Se had 5 Sb at 2.60 to 3.16 Å (of which 2 Sb are now 3.22 to 3.25 Å away), and 2 Sb atoms have moved 0.8 to 0.9 Å off their sites. At a charge of +2, it has 5 Sb at 2.46 to 3.29 Å, where Se had 5 Sb at 2.60 to 3.16 Å, and one S atom has moved 0.9 Å off its site, and two S have formed a bond of 2.09 Å.", "At a charge of −2 at least one starting structure didn't settle, or rearranged the whole cell, and is left out. That near the valence-band top, and at so high a charge, (+2/0) may not lie in the gap at all, given the error of the correction for the cell's size."]}, "run_times": {"this_property": ["Our DFT code, r²SCAN single point, 2 runs (20 atoms): 11 s (20 k-points) and 1.7 min (90 k-points) on 4 vCPUs.", "Our DFT code, r²SCAN single point with band energies, 3 runs (20 atoms): from 8 s (48 k-points, bands at 4 k-points) to 37 s (20 k-points, bands at 60 k-points) on 16 vCPUs, summing to 73 s.", "Our DFT code, r²SCAN single point with band energies (20 atoms, 20 k-points, bands at 13 k-points): 23 s on 4 vCPUs (AMD EPYC 9R45).", "Our DFT code, HSE06 single point with band energies (20 atoms, 32 k-points, bands at 2 k-points): 2.9 min on 32 vCPUs (AMD EPYC).", "Our DFT code, r²SCAN DFPT Γ-point phonons, permittivity and Born charges with their ground state (20 atoms, 40 k-points, 160-point k-mesh for the density and further k-points of its own for the field's response): 13 s on one H100 GPU.", "Our DFT code, r²SCAN DFPT Γ-point phonons with their ground state (20 atoms, 162 k-points): 4.8 min on 16 vCPUs (AMD EPYC).", "pydefect, finite-size charge corrections, 18 runs: 2 to 3 s each on 4 vCPUs, summing to 42 s.", "Its runs, timed or not, include those on the perfect crystal, and the semilocal search for the defect's structures."]}}